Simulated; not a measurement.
{"material": "In₀.₂₅Al₀.₆₂₅Ga₀.₁₂₅N/In₀.₀₆₂₅Ga₀.₉₃₇₅N on GaN(0001)", "family": "junctions of wurtzite nitrides and oxides", "design": {"substrate": "GaN", "face": "0001", "first": "In0.25Al0.625Ga0.125N", "second": "In0.0625Ga0.9375N"}, "junction": "In₀.₂₅Al₀.₆₂₅Ga₀.₁₂₅N/In₀.₀₆₂₅Ga₀.₉₃₇₅N on GaN(0001)", "substrate": "GaN", "face": "0001", "method": "VASP 6.6.1, with our DFT code for larger cells. Each layer is strained to the substrate's lattice and relaxed in r²SCAN+rVV10. Its band edges are HSE06's, plus the shift that spin–orbit coupling gives the valence edge in r²SCAN. A superlattice of the two, relaxed in r²SCAN, lines them up. An alloy's conduction edge is the centre of its lowest unfolded valley. For the first layer, our DFT code then relaxed the small cell and several random ones of 256 atoms in r²SCAN+rVV10, under the same strain, and calculated their levels in HSE06. The random cells' mean edges take the place of the small cell's. They are lined up with that cell by the mean potential at their atoms. The two programs' energies are matched at the small cell's highest filled and lowest empty levels, and our DFT code's unfolded weights are scaled to match VASP's in the small cell. The superlattice, the spin–orbit shift and the structures that are shown are the small cell's.", "check_against_measurements": {"summary": "Against ten measured wurtzite junctions, all with GaN or ZnO as one side, changes in the barrier for holes were worse than predicting none. That comes from ScAlN on GaN, which missed a second-hand value (Jin et al., 2020, as quoted by Lonergan et al., 2026) by 0.79 eV. Our DFT code gives the same barrier within 0.01, and the cause is unchecked. Scandium was left out of these rules after that was seen. The other nine missed by 0.07 on average, where their measured barriers average only 0.11 and none is over 0.25, so they miss the bar too. Of four barriers for electrons, two came out at about half the measured value, and one at over twice it. Larger barriers are unchecked, and the gaps weren't scored.", "properties": {"barrier for electrons": {"bar": "missed, with only four measured junctions against the six needed, which were 0.18 eV off on barriers that average 0.33", "least_change_taken_as_resolved": "0.35 eV"}, "barrier for holes": {"bar": "missed, with an error in a change of 0.25 eV, or 0.09 without one junction with scandium, where predicting no change has 0.17 and the bar is half of that", "least_change_taken_as_resolved": "0.35 eV"}}, "failed": {"barrier for holes, counting one junction with scandium, which was then left out of the family": "an error in a change of 0.25 eV, against a bar of 0.09 and 0.17 for predicting no change"}}, "limits": "The atoms are at rest and the interfaces abrupt. Each layer is taken as coherent and uniform, whether or not it could be grown so. This method's gaps are mostly too small, by up to about 0.3 eV in cubic III–V compounds, 0.5 in cubic II–VI ones and 0.9 in ZnO, so it can close a narrow gap that is really open. On this polar face the layers' polarisation gives them fields. The barriers are the steps at the interfaces, without those. In the first layer, the small cell lines indium up in a chain, which tends to lift and split its top valence levels. That is why the edges are from larger cells. The splitting and the structures that are shown, the superlattice's too, have the chain, and aren't the random alloy's. The random cells' standard errors are only from the scatter between them, and their edges aren't known to have converged with their size. In the first layer, the highest level of some random cells is a tail state with little of Γ's weight, and their band itself lies lower. The alloy of the second layer has only its small cell. An alloy's small cell can split its top valence bands without any strain, which lifts its valence edge. The small cell also mixes the valleys, so the conduction edge can lie 0.3 eV or more above the cell's lowest level, and is then uncertain by about 0.1. The line-up is the mean over two cuts of the alloy's cell, of which the first is shown. The check against measurements was made without the larger cells, so it doesn't test that step.", "definition": "A barrier is the step in energy that a carrier meets in passing from the first layer into the second, as the mean of the superlattice's two interfaces. For electrons it is the second layer's conduction edge less the first's, and for holes the first layer's valence edge less the second's.", "barriers_eV": {"HSE06": {"electrons": -0.109, "holes": -0.311}, "HSE06 with spin–orbit coupling": {"electrons": -0.109, "holes": -0.313}}, "alignment_as_calculated": "of type I, with both carriers in the second layer, though its smaller barrier is near enough to zero for the method's error to change the type", "fields_along_0001_in_the_superlattices_layers_MV_per_cm": [0.9, -0.3], "first_layer": {"material": "In0.25Al0.625Ga0.125N", "cell": "one special quasirandom structure of 32 atoms, and 12 random cells of 256 for its edges", "unstrained_a_by_Vegards_law_A": 3.222, "mean_strain_in_plane_percent": -1.24, "strain_along_growth_axis_percent": 1.15, "mean_tensile_stress_in_plane_GPa": -4.6, "mean_bond_lengths_A": {"Al–N": 1.905, "Ga–N": 1.951, "In–N": 2.096}, "band_gap_eV": {"HSE06": 3.384, "HSE06 with spin–orbit coupling": 3.385}, "standard_errors_of_the_random_cells_mean_eV": {"valence_edge": 0.013, "conduction_edge": 0.004, "gap": 0.016}, "small_cells_HSE06_valleys_above_its_own_conduction_edge_eV": {"Γ": [0.0], "U": [1.9, 1.97, 1.91], "K": [2.38], "M": [2.84, 2.82, 2.78]}, "small_cells_r2SCAN_splitting_of_top_two_valence_bands_by_strain_and_its_low_symmetry_eV": 0.14, "small_cells_own_highest_level_above_the_valence_edge_eV": 0.1, "structure_before_relaxing": {"cell_A": [[6.364, 0.0, 0.0], [-3.182, 5.511, 0.0], [0.0, 0.0, 10.442]], "symbols": ["In", "N", "Al", "N", "Al", "N", "Al", "N", "Al", "N", "In", "N", "Ga", "N", "Al", "N", "In", "N", "Al", "N", "Al", "N", "Al", "N", "Al", "N", "Ga", "N", "In", "N", "Al", "N"], "positions_A": [[0.0, 1.837, 1.305], [0.0, 1.837, 3.263], [1.591, 0.919, 3.916], [1.591, 0.919, 0.653], [0.0, 1.837, 6.526], [0.0, 1.837, 8.484], [1.591, 0.919, 9.137], [1.591, 0.919, 5.874], [-1.591, 4.593, 1.305], [-1.591, 4.593, 3.263], [0.0, 3.674, 3.916], [0.0, 3.674, 0.653], [-1.591, 4.593, 6.526], [-1.591, 4.593, 8.484], [0.0, 3.674, 9.137], [0.0, 3.674, 5.874], [3.182, 1.837, 1.305], [3.182, 1.837, 3.263], [4.773, 0.919, 3.916], [4.773, 0.919, 0.653], [3.182, 1.837, 6.526], [3.182, 1.837, 8.484], [4.773, 0.919, 9.137], [4.773, 0.919, 5.874], [1.591, 4.593, 1.305], [1.591, 4.593, 3.263], [3.182, 3.674, 3.916], [3.182, 3.674, 0.653], [1.591, 4.593, 6.526], [1.591, 4.593, 8.484], [3.182, 3.674, 9.137], [3.182, 3.674, 5.874]]}, "structure_after_relaxing": {"cell_A": [[6.364, 0.0, 0.0], [-3.182, 5.511, 0.0], [0.0, 0.0, 10.483]], "symbols": ["In", "N", "Al", "N", "Al", "N", "Al", "N", "Al", "N", "In", "N", "Ga", "N", "Al", "N", "In", "N", "Al", "N", "Al", "N", "Al", "N", "Al", "N", "Ga", "N", "In", "N", "Al", "N"], "positions_A": [[0.012, 1.807, 1.306], [0.01, 1.697, 3.424], [1.58, 0.903, 4.015], [1.602, 0.777, 0.45], [-0.013, 1.819, 6.591], [-0.009, 1.831, 8.522], [1.593, 0.907, 9.081], [1.589, 0.941, 5.948], [-1.606, 4.619, 1.224], [-1.682, 4.728, 3.145], [-0.011, 3.719, 3.932], [-0.009, 3.803, 0.622], [-1.605, 4.581, 6.613], [-1.605, 4.574, 8.565], [-0.017, 3.672, 9.186], [-0.094, 3.58, 6.035], [3.168, 1.82, 1.341], [3.174, 1.791, 3.473], [4.786, 0.921, 3.985], [4.76, 0.797, 0.498], [3.199, 1.839, 6.534], [3.185, 1.847, 8.481], [4.763, 0.917, 9.135], [4.78, 1.04, 5.882], [1.604, 4.616, 1.216], [1.686, 4.715, 3.162], [3.198, 3.713, 3.898], [3.189, 3.791, 0.6], [1.621, 4.588, 6.622], [1.59, 4.573, 8.721], [3.189, 3.668, 9.189], [3.286, 3.59, 5.848]]}}, "second_layer": {"material": "In0.0625Ga0.9375N", "cell": "one special quasirandom structure of 32 atoms", "unstrained_a_by_Vegards_law_A": 3.204, "mean_strain_in_plane_percent": -0.69, "strain_along_growth_axis_percent": 0.42, "mean_tensile_stress_in_plane_GPa": -3.1, "mean_bond_lengths_A": {"Ga–N": 1.945, "In–N": 2.089}, "band_gap_eV": {"HSE06": 2.964, "HSE06 with spin–orbit coupling": 2.962}, "HSE06_valleys_above_conduction_edge_eV": {"Γ": [0.0], "U": [2.26, 2.26, 2.26], "K": [3.16], "M": [3.35, 3.35, 3.35]}, "r2SCAN_splitting_of_top_two_valence_bands_by_strain_and_the_cells_low_symmetry_eV": 0.008, "structure_before_relaxing": {"cell_A": [[6.364, 0.0, 0.0], [-3.182, 5.511, 0.0], [0.0, 0.0, 10.471]], "symbols": ["In", "N", "Ga", "N", "Ga", "N", "Ga", "N", "Ga", "N", "Ga", "N", "Ga", "N", "Ga", "N", "Ga", "N", "Ga", "N", "Ga", "N", "Ga", "N", "Ga", "N", "Ga", "N", "Ga", "N", "Ga", "N"], "positions_A": [[0.0, 1.837, 1.309], [0.0, 1.837, 3.272], [1.591, 0.919, 3.927], [1.591, 0.919, 0.654], [0.0, 1.837, 6.544], [0.0, 1.837, 8.508], [1.591, 0.919, 9.162], [1.591, 0.919, 5.89], [-1.591, 4.593, 1.309], [-1.591, 4.593, 3.272], [0.0, 3.674, 3.927], [0.0, 3.674, 0.654], [-1.591, 4.593, 6.544], [-1.591, 4.593, 8.508], [0.0, 3.674, 9.162], [0.0, 3.674, 5.89], [3.182, 1.837, 1.309], [3.182, 1.837, 3.272], [4.773, 0.919, 3.927], [4.773, 0.919, 0.654], [3.182, 1.837, 6.544], [3.182, 1.837, 8.508], [4.773, 0.919, 9.162], [4.773, 0.919, 5.89], [1.591, 4.593, 1.309], [1.591, 4.593, 3.272], [3.182, 3.674, 3.927], [3.182, 3.674, 0.654], [1.591, 4.593, 6.544], [1.591, 4.593, 8.508], [3.182, 3.674, 9.162], [3.182, 3.674, 5.89]]}, "structure_after_relaxing": {"cell_A": [[6.364, 0.0, 0.0], [-3.182, 5.511, 0.0], [0.0, 0.0, 10.472]], "symbols": ["In", "N", "Ga", "N", "Ga", "N", "Ga", "N", "Ga", "N", "Ga", "N", "Ga", "N", "Ga", "N", "Ga", "N", "Ga", "N", "Ga", "N", "Ga", "N", "Ga", "N", "Ga", "N", "Ga", "N", "Ga", "N"], "positions_A": [[0.0, 1.837, 1.336], [-0.0, 1.837, 3.447], [1.608, 0.909, 3.969], [1.684, 0.865, 0.591], [0.0, 1.837, 6.544], [0.0, 1.837, 8.511], [1.604, 0.911, 9.129], [1.599, 0.914, 5.917], [-1.582, 4.598, 1.297], [-1.587, 4.595, 3.269], [-0.0, 3.694, 3.969], [0.0, 3.781, 0.591], [-1.599, 4.588, 6.548], [-1.602, 4.587, 8.492], [-0.0, 3.69, 9.129], [0.0, 3.684, 5.917], [3.182, 1.827, 1.297], [3.182, 1.832, 3.269], [4.756, 0.909, 3.969], [4.68, 0.865, 0.591], [3.182, 1.846, 6.548], [3.182, 1.85, 8.492], [4.76, 0.911, 9.129], [4.765, 0.914, 5.917], [1.582, 4.598, 1.297], [1.587, 4.595, 3.269], [3.182, 3.674, 3.913], [3.182, 3.674, 0.661], [1.599, 4.588, 6.548], [1.602, 4.587, 8.492], [3.182, 3.674, 9.166], [3.182, 3.674, 5.872]]}}, "superlattice_before_relaxing": {"cell_A": [[6.364, 0.0, 0.0], [-3.182, 5.511, 0.0], [0.0, 0.0, 31.432]], "symbols": ["In", "N", "Al", "N", "Al", "N", "Al", "N", "Al", "N", "In", "N", "Ga", "N", "Al", "N", "In", "N", "Al", "N", "Al", "N", "Al", "N", "Al", "N", "Ga", "N", "In", "N", "Al", "N", "In", "N", "Al", "N", "Al", "N", "In", "N", "In", "N", "Al", "N", "Al", "N", "Ga", "N", "In", "N", "Ga", "N", "Ga", "N", "Ga", "N", "Ga", "N", "Ga", "N", "Ga", "N", "Ga", "N", "Ga", "N", "Ga", "N", "Ga", "N", "Ga", "N", "Ga", "N", "Ga", "N", "Ga", "N", "Ga", "N", "In", "N", "Ga", "N", "Ga", "N", "Ga", "N", "Ga", "N", "Ga", "N", "Ga", "N", "Ga", "N"], "positions_A": [[0.012, 1.807, 1.306], [0.01, 1.697, 3.424], [1.58, 0.903, 4.015], [1.602, 0.777, 0.45], [-0.013, 1.819, 6.591], [-0.009, 1.831, 8.522], [1.593, 0.907, 9.081], [1.589, 0.941, 5.948], [-1.606, 4.619, 1.224], [-1.682, 4.728, 3.145], [-0.011, 3.719, 3.932], [-0.009, 3.803, 0.622], [-1.605, 4.581, 6.613], [-1.605, 4.574, 8.565], [-0.017, 3.672, 9.186], [-0.094, 3.58, 6.035], [3.168, 1.82, 1.341], [3.174, 1.791, 3.473], [4.786, 0.921, 3.985], [4.76, 0.797, 0.498], [3.199, 1.839, 6.534], [3.185, 1.847, 8.481], [4.763, 0.917, 9.135], [4.78, 1.04, 5.882], [1.604, 4.616, 1.216], [1.686, 4.715, 3.162], [3.198, 3.713, 3.898], [3.189, 3.791, 0.6], [1.621, 4.588, 6.622], [1.59, 4.573, 8.721], [3.189, 3.668, 9.189], [3.286, 3.59, 5.848], [0.012, 1.807, 11.788], [0.01, 1.697, 13.906], [1.58, 0.903, 14.498], [1.602, 0.777, 10.933], [-1.606, 4.619, 11.707], [-1.682, 4.728, 13.628], [-0.011, 3.719, 14.414], [-0.009, 3.803, 11.105], [3.168, 1.82, 11.823], [3.174, 1.791, 13.956], [4.786, 0.921, 14.468], [4.76, 0.797, 10.981], [1.604, 4.616, 11.699], [1.686, 4.715, 13.645], [3.198, 3.713, 14.381], [3.189, 3.791, 11.083], [0.0, 1.837, 17.06], [0.0, 1.837, 19.171], [1.608, 0.909, 19.693], [1.684, 0.865, 16.315], [0.0, 1.837, 22.268], [0.0, 1.837, 24.235], [1.604, 0.911, 24.853], [1.599, 0.914, 21.641], [-1.582, 4.598, 17.022], [-1.587, 4.595, 18.993], [-0.0, 3.694, 19.693], [0.0, 3.781, 16.315], [-1.599, 4.588, 22.272], [-1.602, 4.587, 24.216], [-0.0, 3.69, 24.853], [0.0, 3.684, 21.641], [3.182, 1.827, 17.022], [3.182, 1.832, 18.993], [4.756, 0.909, 19.693], [4.68, 0.865, 16.315], [3.182, 1.846, 22.272], [3.182, 1.85, 24.216], [4.76, 0.911, 24.853], [4.765, 0.914, 21.641], [1.582, 4.598, 17.022], [1.587, 4.595, 18.993], [3.182, 3.674, 19.638], [3.182, 3.674, 16.385], [1.599, 4.588, 22.272], [1.602, 4.587, 24.216], [3.182, 3.674, 24.89], [3.182, 3.674, 21.596], [0.0, 1.837, 27.532], [0.0, 1.837, 29.643], [1.608, 0.909, 30.165], [1.684, 0.865, 26.787], [-1.582, 4.598, 27.494], [-1.587, 4.595, 29.465], [-0.0, 3.694, 30.165], [0.0, 3.781, 26.787], [3.182, 1.827, 27.494], [3.182, 1.832, 29.465], [4.756, 0.909, 30.165], [4.68, 0.865, 26.787], [1.582, 4.598, 27.494], [1.587, 4.595, 29.465], [3.182, 3.674, 30.11], [3.182, 3.674, 26.857]]}, "superlattice_after_relaxing": {"cell_A": [[6.364, 0.0, 0.0], [-3.182, 5.511, 0.0], [0.0, 0.0, 31.432]], "symbols": ["In", "N", "Al", "N", "Al", "N", "Al", "N", "Al", "N", "In", "N", "Ga", "N", "Al", "N", "In", "N", "Al", "N", "Al", "N", "Al", "N", "Al", "N", "Ga", "N", "In", "N", "Al", "N", "In", "N", "Al", "N", "Al", "N", "In", "N", "In", "N", "Al", "N", "Al", "N", "Ga", "N", "In", "N", "Ga", "N", "Ga", "N", "Ga", "N", "Ga", "N", "Ga", "N", "Ga", "N", "Ga", "N", "Ga", "N", "Ga", "N", "Ga", "N", "Ga", "N", "Ga", "N", "Ga", "N", "Ga", "N", "Ga", "N", "In", "N", "Ga", "N", "Ga", "N", "Ga", "N", "Ga", "N", "Ga", "N", "Ga", "N", "Ga", "N"], "positions_A": [[0.008, 1.798, 1.308], [0.01, 1.678, 3.433], [1.579, 0.89, 4.031], [1.619, 0.754, 0.542], [-0.013, 1.811, 6.602], [-0.009, 1.826, 8.522], [1.59, 0.905, 9.083], [1.588, 0.934, 5.958], [-1.605, 4.603, 1.285], [-1.685, 4.704, 3.188], [-0.011, 3.694, 3.954], [0.005, 3.816, 0.702], [-1.605, 4.576, 6.624], [-1.604, 4.573, 8.565], [-0.019, 3.667, 9.178], [-0.096, 3.57, 6.051], [3.18, 1.829, 1.367], [3.176, 1.776, 3.497], [4.789, 0.911, 4.009], [4.752, 0.755, 0.556], [3.197, 1.828, 6.547], [3.182, 1.841, 8.482], [4.764, 0.915, 9.129], [4.779, 1.035, 5.897], [1.612, 4.601, 1.299], [1.692, 4.696, 3.216], [3.202, 3.691, 3.94], [3.183, 3.803, 0.63], [1.617, 4.582, 6.626], [1.587, 4.57, 8.718], [3.188, 3.666, 9.175], [3.286, 3.579, 5.876], [0.006, 1.812, 11.789], [0.0, 1.708, 13.918], [1.596, 0.894, 14.424], [1.597, 0.783, 10.932], [-1.61, 4.615, 11.682], [-1.69, 4.715, 13.592], [-0.0, 3.748, 14.394], [-0.013, 3.8, 11.086], [3.171, 1.835, 11.798], [3.179, 1.818, 13.922], [4.765, 0.891, 14.414], [4.761, 0.803, 10.968], [1.604, 4.614, 11.661], [1.687, 4.709, 13.58], [3.179, 3.734, 14.378], [3.189, 3.795, 11.052], [-0.003, 1.79, 17.066], [-0.001, 1.839, 19.178], [1.61, 0.925, 19.704], [1.685, 0.833, 16.293], [0.0, 1.847, 22.265], [0.0, 1.845, 24.226], [1.604, 0.92, 24.843], [1.601, 0.927, 21.645], [-1.601, 4.601, 17.083], [-1.599, 4.608, 19.035], [-0.0, 3.698, 19.691], [-0.001, 3.778, 16.496], [-1.597, 4.599, 22.264], [-1.601, 4.598, 24.204], [0.001, 3.698, 24.828], [-0.0, 3.691, 21.638], [3.182, 1.82, 16.991], [3.182, 1.84, 18.978], [4.754, 0.925, 19.705], [4.676, 0.832, 16.286], [3.182, 1.854, 22.278], [3.182, 1.856, 24.214], [4.761, 0.92, 24.841], [4.763, 0.927, 21.646], [1.598, 4.601, 17.082], [1.598, 4.609, 19.034], [3.182, 3.673, 19.66], [3.181, 3.688, 16.372], [1.597, 4.598, 22.264], [1.602, 4.598, 24.204], [3.182, 3.684, 24.866], [3.182, 3.678, 21.608], [-0.0, 1.857, 27.514], [0.001, 1.862, 29.632], [1.614, 0.897, 30.082], [1.682, 0.876, 26.775], [-1.581, 4.599, 27.454], [-1.584, 4.584, 29.411], [0.003, 3.725, 30.158], [0.001, 3.79, 26.753], [3.184, 1.843, 27.465], [3.186, 1.853, 29.434], [4.754, 0.896, 30.091], [4.684, 0.876, 26.774], [1.583, 4.6, 27.454], [1.588, 4.586, 29.412], [3.184, 3.696, 30.089], [3.183, 3.683, 26.823]]}, "run_times": ["r²SCAN+rVV10 relaxation of the 32-atom cell in our DFT code (32 atoms): 21 s on 16 vCPUs (Intel Xeon).", "HSE06 levels of the 32-atom cell in our DFT code (32 atoms): 28 s on 16 vCPUs (Intel Xeon).", "r²SCAN+rVV10 relaxation of a random cell of 256 atoms in our DFT code, 12 runs (256 atoms): 125 to 419 s each on 32 vCPUs (AMD EPYC, Intel Xeon).", "HSE06 levels of a random cell of 256 atoms in our DFT code, 6 runs (256 atoms): 114 to 292 s each on 32 vCPUs (AMD EPYC, Intel Xeon).", "HSE06 levels of a random cell of 256 atoms in our DFT code, 6 runs (256 atoms): 14 to 18 s each on one H100."]}